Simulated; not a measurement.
{"material": "amorphous SiO₂/largely crystalline HfO₂ with an oxide layer of 50% Tc and 50% Y, at 3.6×10¹⁴ cations/cm²", "family": "thinner and thicker dipole layers between amorphous silica and largely crystalline hafnia", "design": {"dopant": "Tc", "codopant": "Y", "share": 50, "cations": 4}, "added_cations_1e14_per_cm2": {"Tc": 1.81, "Y": 1.81}, "method": "Learned potentials made this structure. NEP89 quenched the two films, and PET-MAD relaxed them, and then, with every mass set to 25 u, melted the middle of the stack at 5000 K, held it at 3200 K for 4.5 ps, cooled it to 1400 K in 9 ps and then to 100 K, and relaxed it. r²SCAN at 500 eV (PAW, Γ point, dipole correction) then relaxed it for up to 12 steps, towards 0.12 eV/Å. Atoms tagged 0 stayed where the potentials put them, and those tagged 2 moved as one body. The undoped stacks' and crystalline oxides' values were calculated beforehand in the DFT code, with the same PAW files. A threshold shift is the vacuum step of a blank, which is the same stack with a layer of HfO₂, less this stack's. In trials with Tc alone, at eight cations a cell, no chain of bonds joined the silica to the hafnia in 8 of 11 cells. The shift of such a cell is that of two separate faces with the oxide between them, and not of a bonded gate stack. The blank's layer has as many cations as this one. What HSE06 adds to the blank is taken from a blank with eight. No cell was tested for whether bonds still join the silica to the hafnia.", "check_against_measurements": "At this dose the method failed its check. With La, Al and Y, mean shifts from the blank were 0.165 V off, where predicting no shift gives 0.166, though the three came out in the measured order. From the stack with no layer, which wasn't the check's zero, they were 0.05 V off. The measured values were interpolated or scaled from other doses, and the other elements and quantities are unchecked at this one. No measured shift was compared for Tc. Measured with Y alone, in other stacks: −0.14 V for 0.1 nm of its oxide, and −0.22 V for 0.7 nm (Zheng et al., IEEE Transactions on Electron Devices, 2022).", "limits": "There is no silicon channel, gate metal or fixed charge, and the layer was put at the interface by hand. The potentials have no explicit long-range electrostatics. PET-MAD's energies favour large dipoles more than r²SCAN's do, so it probably exaggerates differences between layers. The slab's free faces can set its gap. The melt's height is fixed by an assumed volume for each oxide, which the added thickness mostly repeats.", "note": "This is one small glass. Its step scatters from glass to glass by 0.6 to 1.2 V, depending on the layer, so only the mean of many is a prediction. A state's shares are as the DFT code divides it among the atoms, and another division would give other shares.", "zero_of_the_shifts": "The blank only adds HfO₂ to HfO₂, which should shift nothing, yet its vacuum step lies 0.21 ± 0.05 V from that of the stack with no layer, for an unknown cause. So the zero of these shifts is unsure by about that much, and those from the blank were mostly more negative than the measured ones.", "threshold_shift_of_all_cells_V": {"mean": -0.266, "standard_error": 0.083, "cells": 114, "mean_from_the_stack_with_no_layer": -0.044}, "left_out_of_the_mean_because": "the gap was under 0.2 eV", "r2SCAN": {"vacuum_step_hafnia_less_silica_eV": -1.278, "slab_gap_eV": 0.038, "highest_filled_state_shares": {"O": 0.93, "Si": 0.0, "Hf": 0.06, "Tc": 0.0, "Y": 0.0}, "lowest_empty_state_shares": {"O": 0.45, "Si": 0.01, "Hf": 0.02, "Tc": 0.52, "Y": 0.01}, "threshold_shift_V": -0.677, "largest_force_left_eV_per_angstrom": 0.879, "dopants": {"Tc": {"effective_coordination_number": 4.33, "oxygen_bond_angstrom": 1.754, "share_of_its_oxygens_on_Si": 0.22, "share_of_its_oxygens_on_Hf": 0.56}, "Y": {"effective_coordination_number": 5.08, "oxygen_bond_angstrom": 2.218, "share_of_its_oxygens_on_Si": 0.27, "share_of_its_oxygens_on_Hf": 0.73}}, "Si_O_Si_bridges": 43, "oxygens_on_one_Si": 10, "O_O_bonds": 0}, "structure_from_the_learned_potentials": {"cell_angstrom": [10.5, 10.5, 29.0], "elements": "O O O O O Si O Si O O O O Si O Si O Si O Si O O O O Si O Si Si Si O Si O O O Si O Si Si O Si Si O O Si O O Si O Si O O O O O O O Si Si O O O O Si O O O O O O Si O O Si O O O O Hf O Hf Hf Hf Hf O O O O O O O Hf O O O O O O Hf O Hf Hf O O O O O O Hf O O O O Hf O Hf O O O Hf O Hf O O O O Hf O O O O O Hf Hf Hf O O Hf Hf O O Hf O Hf Hf Hf O O Tc O O O O O Tc O Y O O Y", "tags": "11101000101010011001111111101001000111111101001000110011101000000100001011211122222121222121112122121111212211212121222222112212221211111211211211111111111111", "positions_angstrom": [[5.664, 9.031, 9.791], [2.42, 7.812, 10.132], [5.593, 3.698, 11.611], [7.817, 4.798, 8.153], [9.606, 2.97, 11.745], [1.522, 1.25, 6.402], [5.402, 3.393, 7.896], [4.64, 0.647, 6.533], [5.002, 1.108, 10.651], [2.52, 8.545, 5.582], [3.939, 4.605, 9.921], [1.077, 5.396, 6.882], [4.794, 10.45, 9.548], [9.558, 6.74, 8.114], [8.636, 4.002, 6.996], [9.414, 1.228, 9.639], [2.417, 8.335, 11.703], [3.071, 0.876, 6.288], [10.462, 2.067, 8.755], [9.898, 5.999, 16.756], [1.515, 5.115, 14.385], [7.559, 6.941, 9.738], [3.924, 9.936, 15.228], [0.004, 4.028, 10.902], [0.722, 3.1, 9.784], [10.479, 9.817, 12.662], [3.165, 10.139, 16.621], [1.106, 8.886, 6.299], [3.819, 8.899, 12.187], [4.436, 5.568, 5.901], [0.708, 10.421, 5.839], [1.062, 4.767, 11.82], [4.964, 9.688, 5.899], [10.241, 6.297, 6.694], [1.336, 2.779, 5.796], [5.857, 2.072, 11.679], [4.66, 5.009, 11.315], [5.59, 1.475, 13.122], [0.446, 0.756, 15.446], [8.944, 1.608, 11.174], [1.842, 7.137, 12.643], [9.49, 5.118, 10.23], [2.011, 4.146, 6.429], [9.428, 0.376, 12.081], [1.316, 8.785, 7.926], [4.153, 4.334, 8.38], [8.974, 4.411, 14.885], [5.995, 3.208, 6.371], [0.04, 7.7, 5.916], [4.352, 5.691, 7.521], [1.278, 9.536, 11.79], [9.588, 8.383, 12.561], [7.597, 3.036, 6.266], [9.241, 5.176, 6.027], [3.191, 10.142, 9.513], [1.998, 5.538, 12.901], [6.341, 7.7, 10.532], [9.753, 3.099, 7.737], [6.888, 8.458, 11.909], [5.626, 4.54, 5.506], [3.855, 8.33, 7.821], [4.02, 8.399, 6.191], [4.667, 7.1, 5.455], [5.421, 1.825, 5.767], [1.115, 1.322, 7.947], [5.404, 6.449, 11.036], [2.792, 3.655, 7.782], [5.012, 0.698, 8.117], [2.661, 8.774, 8.843], [3.067, 4.83, 5.387], [3.556, 5.204, 12.476], [8.626, 5.834, 9.082], [9.069, 10.486, 19.839], [9.11, 2.636, 19.876], [2.292, 1.975, 23.612], [7.978, 7.611, 19.163], [0.21, 4.151, 15.64], [5.285, 3.163, 19.167], [7.542, 8.373, 23.185], [2.29, 5.787, 22.09], [0.541, 8.374, 23.188], [0.542, 3.123, 23.187], [7.542, 6.9, 21.797], [7.43, 2.466, 17.868], [0.541, 9.625, 21.603], [5.971, 0.536, 19.954], [0.542, 1.652, 21.797], [5.792, 7.228, 23.611], [0.542, 4.374, 21.605], [5.633, 1.485, 18.213], [9.289, 9.667, 23.558], [2.599, 6.137, 20.04], [3.848, 3.346, 14.336], [7.319, 10.394, 17.737], [9.29, 1.975, 23.611], [0.548, 1.269, 18.786], [4.042, 8.373, 23.188], [7.54, 1.65, 21.797], [7.206, 9.446, 19.587], [5.791, 5.786, 22.089], [0.986, 7.845, 19.11], [3.037, 8.761, 17.473], [3.905, 4.084, 16.96], [0.664, 2.292, 15.053], [2.291, 7.226, 23.613], [7.349, 5.352, 17.586], [5.79, 0.537, 22.087], [9.291, 7.226, 23.613], [5.658, 2.157, 16.015], [4.184, 6.384, 18.103], [4.039, 4.373, 21.606], [3.209, 8.064, 19.285], [7.541, 9.624, 21.601], [8.332, 9.271, 16.308], [4.039, 9.623, 21.604], [10.258, 3.415, 17.543], [2.289, 9.668, 23.561], [2.29, 0.538, 22.088], [0.542, 6.901, 21.798], [9.291, 0.538, 22.086], [5.791, 1.977, 23.612], [5.79, 4.418, 23.563], [0.289, 10.22, 14.179], [6.987, 7.734, 16.583], [7.541, 3.122, 23.188], [4.041, 1.651, 21.798], [5.391, 8.47, 19.289], [4.041, 6.899, 21.801], [7.539, 4.374, 21.604], [2.288, 4.418, 23.564], [9.088, 1.445, 18.18], [9.292, 5.787, 22.088], [6.095, 6.857, 18.257], [5.846, 5.637, 19.956], [2.415, 9.945, 19.895], [0.552, 9.848, 19.353], [3.88, 4.683, 19.316], [9.291, 4.416, 23.561], [8.994, 7.748, 15.018], [9.818, 6.947, 18.485], [5.792, 9.668, 23.56], [0.362, 3.528, 19.479], [8.025, 5.898, 15.768], [4.041, 3.122, 23.189], [9.609, 5.352, 19.739], [3.964, 0.716, 17.539], [4.877, 3.638, 15.613], [7.378, 6.449, 13.584], [1.615, 0.146, 16.37], [6.045, 4.892, 15.235], [9.723, 8.944, 17.674], [9.468, 0.632, 16.205], [8.011, 8.028, 13.392], [2.304, 3.524, 19.304], [5.071, 9.965, 13.514], [7.374, 1.802, 11.174], [7.26, 9.427, 14.311], [7.447, 4.051, 19.38]]}, "structure_after_r2SCAN": {"cell_angstrom": [10.5, 10.5, 29.0], "elements": "O O O O O Si O Si O O O O Si O Si O Si O Si O O O O Si O Si Si Si O Si O O O Si O Si Si O Si Si O O Si O O Si O Si O O O O O O O Si Si O O O O Si O O O O O O Si O O Si O O O O Hf O Hf Hf Hf Hf O O O O O O O Hf O O O O O O Hf O Hf Hf O O O O O O Hf O O O O Hf O Hf O O O Hf O Hf O O O O Hf O O O O O Hf Hf Hf O O Hf Hf O O Hf O Hf Hf Hf O O Tc O O O O O Tc O Y O O Y", "tags": "11101000101010011001111111101001000111111101001000110011101000000100001011211122222121222121112122121111212211212121222222112212221211111211211211111111111111", "positions_angstrom": [[5.68, 9.002, 9.831], [2.449, 7.755, 10.095], [5.61, 3.625, 11.635], [7.817, 4.798, 8.153], [9.616, 2.926, 11.728], [1.522, 1.25, 6.402], [5.402, 3.393, 7.896], [4.64, 0.647, 6.533], [5.017, 1.056, 10.679], [2.52, 8.545, 5.582], [3.949, 4.558, 9.928], [1.077, 5.396, 6.882], [4.8, 10.432, 9.546], [9.558, 6.74, 8.114], [8.636, 4.002, 6.996], [9.45, 1.186, 9.627], [2.426, 8.261, 11.666], [3.071, 0.876, 6.288], [10.462, 2.067, 8.755], [10.062, 5.666, 16.592], [1.604, 4.955, 14.352], [7.569, 6.934, 9.761], [4.349, 9.588, 15.192], [0.0, 4.008, 10.892], [0.723, 3.097, 9.774], [10.464, 9.699, 12.543], [3.439, 9.817, 16.497], [1.106, 8.886, 6.299], [3.82, 8.841, 12.142], [4.436, 5.568, 5.901], [0.708, 10.421, 5.839], [1.06, 4.743, 11.809], [4.964, 9.688, 5.899], [10.241, 6.297, 6.694], [1.336, 2.779, 5.796], [5.916, 2.007, 11.681], [4.682, 4.928, 11.317], [5.767, 1.353, 13.116], [0.631, 0.454, 15.346], [8.964, 1.564, 11.147], [1.869, 7.07, 12.637], [9.486, 5.107, 10.233], [2.011, 4.146, 6.429], [9.421, 0.304, 12.043], [1.316, 8.785, 7.926], [4.153, 4.334, 8.38], [9.098, 4.04, 14.837], [5.995, 3.208, 6.371], [0.04, 7.7, 5.916], [4.352, 5.691, 7.521], [1.263, 9.446, 11.675], [9.578, 8.247, 12.383], [7.597, 3.036, 6.266], [9.241, 5.176, 6.027], [3.197, 10.132, 9.522], [2.034, 5.466, 12.88], [6.326, 7.646, 10.55], [9.753, 3.099, 7.737], [6.865, 8.314, 12.001], [5.626, 4.54, 5.506], [3.855, 8.33, 7.821], [4.02, 8.399, 6.191], [4.667, 7.1, 5.455], [5.421, 1.825, 5.767], [1.115, 1.322, 7.947], [5.416, 6.374, 11.038], [2.792, 3.655, 7.782], [5.012, 0.698, 8.117], [2.661, 8.774, 8.843], [3.067, 4.83, 5.387], [3.586, 5.12, 12.484], [8.626, 5.834, 9.082], [9.322, 10.259, 19.783], [9.758, 2.473, 19.886], [2.566, 1.72, 23.63], [8.127, 7.312, 19.194], [0.376, 3.879, 15.558], [5.59, 2.846, 19.064], [7.816, 8.117, 23.203], [2.564, 5.531, 22.108], [0.815, 8.118, 23.206], [0.816, 2.867, 23.205], [7.816, 6.644, 21.815], [7.83, 1.953, 18.028], [0.815, 9.369, 21.621], [6.192, 0.233, 19.962], [0.816, 1.396, 21.815], [6.066, 6.972, 23.629], [0.816, 4.119, 21.623], [5.907, 1.11, 18.162], [9.563, 9.411, 23.576], [2.722, 5.689, 20.009], [4.018, 3.09, 14.319], [7.267, 9.923, 17.65], [9.564, 1.72, 23.629], [0.973, 0.477, 18.487], [4.316, 8.117, 23.206], [7.814, 1.394, 21.815], [7.427, 9.176, 19.59], [6.064, 5.531, 22.107], [1.117, 7.365, 18.875], [3.21, 8.418, 17.304], [3.935, 3.732, 16.957], [0.786, 2.009, 14.977], [2.565, 6.97, 23.631], [7.7, 4.989, 17.638], [6.064, 0.282, 22.105], [9.565, 6.97, 23.631], [5.874, 1.97, 16.077], [4.449, 5.936, 18.11], [4.313, 4.117, 21.624], [3.395, 7.602, 19.066], [7.815, 9.368, 21.619], [8.445, 9.07, 16.323], [4.313, 9.367, 21.622], [10.73, 3.157, 17.563], [2.563, 9.412, 23.579], [2.564, 0.282, 22.106], [0.815, 6.645, 21.816], [9.565, 0.282, 22.104], [6.065, 1.721, 23.63], [6.064, 4.163, 23.581], [0.267, 9.954, 14.087], [7.293, 7.314, 16.546], [7.815, 2.866, 23.206], [4.315, 1.395, 21.816], [5.583, 8.116, 19.236], [4.315, 6.643, 21.819], [7.813, 4.118, 21.622], [2.562, 4.162, 23.582], [9.744, 1.314, 18.212], [9.565, 5.531, 22.106], [6.348, 6.511, 18.297], [6.12, 5.279, 19.963], [2.651, 9.281, 19.892], [0.743, 9.321, 19.404], [4.177, 4.281, 19.398], [9.564, 4.16, 23.579], [9.126, 7.455, 14.853], [9.865, 6.613, 18.324], [6.066, 9.412, 23.578], [0.785, 3.671, 19.551], [8.125, 5.488, 15.736], [4.315, 2.866, 23.207], [9.826, 5.203, 19.786], [4.206, 0.36, 17.484], [4.98, 3.38, 15.649], [7.547, 6.185, 13.386], [1.96, -0.137, 16.007], [6.131, 4.693, 15.366], [9.775, 8.578, 17.635], [9.722, 0.314, 16.234], [8.143, 7.78, 13.364], [2.615, 3.064, 19.444], [5.257, 9.795, 13.371], [7.398, 1.771, 11.08], [7.409, 9.148, 14.301], [7.74, 3.648, 19.43]]}, "run_times": ["melt and quench of 2 cells with the learned potential PET-MAD, 64 runs (158 atoms): 2,080 to 5,128 s each on 4 vCPUs (AMD EPYC, Intel Xeon).", "r²SCAN relaxation, 128 runs (158 atoms): 125 to 677 s each on 16 vCPUs (AMD EPYC, Intel Xeon).", "HSE06 single point, 3 runs (158 atoms): 720 to 1,061 s each on 16 vCPUs (AMD EPYC)."]}